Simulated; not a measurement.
{"subject": "Segregation of Be to the coincidence interface of Cu(111) with Ru(0001)", "series": ["Guests at the coincidence interface of Cu(111) with Ru(0001), in which the guest changes", "Be at the interfaces of Cu (fcc), in which the other material or the faces that meet changes"], "method": "Plane-wave PAW r²SCAN, at a cutoff of 450 eV, with no spin–orbit coupling, zero-point energy or entropy. The periodic cell has 139 sites and one guest for every 0.72 nm² of the interface, 9.1 Å from its images. Its size is fixed, and its second interface, whose atoms are held, is 14.7 Å away across the Cu. The learned potential PET-MAD proposed forms at the interface from 68 starts. r²SCAN relaxed 9 of those forms, mostly the likeliest to be lowest. The perfect crystal, in a cell of 108 sites, was searched likewise. The starts had the guest both on sites and in holes, and an atom that it replaces goes to the perfect crystal. A guest beside a vacancy wasn't tried, and a large one may lie lower there. Nor was it tried on the sites of the Ru or inside that, where it may lie lower. Relaxations ran to 0.015 eV/Å, looser than the program's default, on 6 k-points with a Gaussian smearing of 0.25 eV. Each energy is a single point on 35 k-points, at a smearing of 0.15 eV, with a search for lower electronic states, extrapolated to no smearing. In those the program solves a few k-points and interpolates to the rest, which isn't its default, and the search's trials take a coarser mesh. The other cells' meshes are about as dense. The other methods are such single points on r²SCAN's lowest structures, scaled to their own volume of Cu: PBEsol (360 eV, lengths × 0.9964) and RPBE (360 eV, lengths × 1.0269). Neighbours are an element's atoms up to 1.25 times as far as its nearest. A Bader charge is left out where the program warned that the basins are ill-defined. A segregation energy is a form's energy less that of the guest's lowest form in the perfect crystal, so a negative one means that the interface binds it. Whether the guest would dissolve or precipitate isn't tested.", "known_errors": "In our tests on 6 cases at interfaces, twice the area moved the lowest segregation energy by 0.04 eV on average (8% of the mean size, and at most 0.11 eV), and the change in the work of separation by 0.07 eV on average (8% of the mean size, and at most 0.18 eV). Harder searches on other potentials found a form over 0.05 eV lower, in the bulk or at the interface, in none of 20 random cases, and on the faces in 4 of 20. None of those tests had a compound wire or SiO2. ", "lab_check": "Too few measurements could be compared to pass or fail our segregation energies at interfaces. Against the only one, a loosely measured enthalpy at Al's interface with Al₂O₃, r²SCAN bound the guest too weakly, by 57% of the measured size.", "clean_interface": {"method": "r²SCAN", "surface_cells_of_wire_and_partner": [13, 12], "angle_between_their_shortest_lattice_vectors_deg": 16.1, "wire_strain_percent": 0, "partner_principal_strains_percent": [-2.7, -2.7], "wire_thickness_A": 14.7, "partner_thickness_A": 8.7, "wire_atoms_in_a_full_layer": 13, "wire_atoms_added_at_the_interface": 0, "wires_outer_layers": [{"atoms": 13, "spacing_from_the_partners_first_layer_A": 2.29}], "pairs_across_the_interface": {"Cu-Ru": {"shortest_A": 2.47, "within_3.34_A": {"pairs_per_nm2": 58.4, "mean_A": 2.85}}}, "work_of_separation_J_m2": 3.27, "work_of_parting_one_layer_within_the_wire_J_m2": 3.22, "found_by": "learned potentials' searches over translations and the number of the wire's atoms, with the lowest forms relaxed in r²SCAN. The orientation and termination were chosen, and the interface was kept sharp."}, "in_the_perfect_crystal": [{"form": "in place of Cu", "r²SCAN": {"site_without_the_guest": {"neighbours": "12 Cu at a mean 2.53 Å", "Voronoi_volume_A3": 11.4}, "guest_to_neighbours_A": {"Cu": [2.49, 2.49, 2.49, 2.49, 2.49, 2.49, 2.49, 2.49, 2.49, 2.49, 2.49, 2.49]}, "guest_Voronoi_volume_A3": 11.0, "largest_move_of_the_host_A": 0.04, "guest_Bader_charge_e": 1.26}}], "at_the_interface": [{"form": "in place of Cu, 1.1 Å from the plane", "such_places_per_nm2": 4.17, "r²SCAN": {"site_without_the_guest": {"neighbours": "9 Cu at a mean 2.54 Å and 3 Ru at a mean 2.81 Å", "Voronoi_volume_A3": 12.2}, "guest_to_neighbours_A": {"Cu": [2.33, 2.34, 2.46, 2.53, 2.58, 2.6, 2.62, 2.62, 2.66], "Ru": [2.43, 2.55]}, "guest_Voronoi_volume_A3": 11.6, "largest_move_of_the_host_A": 0.11, "guest_Bader_charge_e": 1.38, "segregation_energy_eV": -0.28}}, {"form": "in place of Cu, 1.1 Å from the plane", "such_places_per_nm2": 4.17, "r²SCAN": {"site_without_the_guest": {"neighbours": "9 Cu at a mean 2.53 Å and 3 Ru at a mean 2.80 Å", "Voronoi_volume_A3": 12.2}, "guest_to_neighbours_A": {"Cu": [2.35, 2.36, 2.36, 2.48, 2.54, 2.61, 2.66, 2.66, 2.71], "Ru": [2.37, 2.66]}, "guest_Voronoi_volume_A3": 11.5, "largest_move_of_the_host_A": 0.25, "segregation_energy_eV": -0.26}}, {"form": "in place of Cu, 1.1 Å from the plane", "such_places_per_nm2": 1.39, "r²SCAN": {"site_without_the_guest": {"neighbours": "9 Cu at a mean 2.54 Å and 3 Ru at a mean 2.68 Å", "Voronoi_volume_A3": 12.0}, "guest_to_neighbours_A": {"Cu": [2.39, 2.4, 2.4, 2.58, 2.6, 2.6, 2.6, 2.61, 2.61], "Ru": [2.55, 2.56, 2.58]}, "guest_Voronoi_volume_A3": 11.5, "largest_move_of_the_host_A": 0.12, "guest_Bader_charge_e": 1.33, "segregation_energy_eV": -0.23}}, {"form": "in place of Cu, 1.1 Å from the plane", "such_places_per_nm2": 4.17, "r²SCAN": {"site_without_the_guest": {"neighbours": "9 Cu at a mean 2.54 Å and 3 Ru at a mean 2.73 Å", "Voronoi_volume_A3": 12.2}, "guest_to_neighbours_A": {"Cu": [2.31, 2.46, 2.51, 2.52, 2.55, 2.59, 2.62, 2.62, 2.64], "Ru": [2.43, 2.61, 2.8]}, "guest_Voronoi_volume_A3": 11.7, "largest_move_of_the_host_A": 0.15, "guest_Bader_charge_e": 1.35, "segregation_energy_eV": -0.23}}, {"form": "in place of Cu, 1.2 Å from the plane (the roomiest site)", "such_places_per_nm2": 4.17, "r²SCAN": {"site_without_the_guest": {"neighbours": "9 Cu at a mean 2.52 Å and 1 Ru at a mean 2.47 Å", "Voronoi_volume_A3": 12.2}, "guest_to_neighbours_A": {"Ru": [2.35], "Cu": [2.36, 2.37, 2.42, 2.43, 2.49, 2.51, 2.56, 2.58, 2.66]}, "guest_Voronoi_volume_A3": 11.5, "largest_move_of_the_host_A": 0.19, "guest_Bader_charge_e": 1.36, "segregation_energy_eV": -0.21}}, {"form": "in place of Cu, 3.3 Å from the plane (the tightest site)", "such_places_per_nm2": 1.39, "r²SCAN": {"site_without_the_guest": {"neighbours": "12 Cu at a mean 2.52 Å", "Voronoi_volume_A3": 11.3}, "guest_to_neighbours_A": {"Cu": [2.45, 2.45, 2.46, 2.46, 2.46, 2.47, 2.48, 2.48, 2.49, 2.54, 2.54, 2.55]}, "guest_Voronoi_volume_A3": 10.8, "largest_move_of_the_host_A": 0.07, "segregation_energy_eV": -0.03}}], "lowest_form": {"segregation_energy_eV": {"r²SCAN": -0.28, "PBEsol": -0.26, "RPBE": -0.24}, "agreement": "The methods agree on the sign. In r²SCAN, PBEsol and RPBE the interface binds the guest. They span 0.04 eV, or 14% of the largest."}, "cohesion": {"method": "The cell is parted between its two materials by 13 Å of vacuum, with a dipole correction, and relaxed. The change in the work of separation is the guest's energy on the faces less that in its lowest form at the interface (Rice and Wang's measure), so a positive one strengthens it and a negative one embrittles it. This is ideal brittle parting, with no plasticity, and it matters only as far as the guest gathers there. r²SCAN relaxed 4 of the potential's forms on the faces. The two materials stay joined at the cell's second interface.", "lab_check": "This sort missed its lab check, of the sign of a guest's effect on adhesion. With the guest in the lowest form that counted on either face, r²SCAN (in some cases r²SCAN+rVV10) had the right sign in 12 of 13 cases where it lowers a measured adhesion, and in 6 of 11 where it raises one (3 of 11 before we found values on oxides' faces unsound, and stopped counting them). With the guest kept on the wire's face those were 9 of 13 and 9 of 11. Most of the measurements are loose, and a bare face can be far more reactive than a real one.", "doubts": ["Some of these results are doubtful; see the notes after them."], "with_the_guest_on_the_face_of_the_wire": {"form": "in place of Cu, 2.1 Å beneath the outermost plane of the face of Cu", "r²SCAN": {"site_without_the_guest": {"neighbours": "12 Cu at a mean 2.52 Å", "Voronoi_volume_A3": 11.4}, "guest_to_neighbours_A": {"Cu": [2.46, 2.46, 2.46, 2.48, 2.48, 2.48, 2.5, 2.5, 2.5, 2.5, 2.5, 2.5]}, "guest_Voronoi_volume_A3": 10.8, "largest_move_of_the_host_A": 0.08, "change_in_work_function_eV": 0.0, "segregation_energy_eV": 0.01}, "change_in_work_of_separation_eV_per_guest": {"r²SCAN": 0.29, "PBEsol": 0.27, "RPBE": 0.25}, "at_this_coverage": {"r²SCAN": {"J_m2": 0.06, "percent_of_the_clean_work": 2.0}}, "agreement": "The methods agree on the sign. In r²SCAN, PBEsol and RPBE it raises the work of separation of the interface. They span 0.04 eV, or 14% of the largest."}, "with_the_guest_on_the_face_of_the_other_material": {"form": "added, 1.6 Å beyond the outermost plane of the face of Ru", "r²SCAN": {"guest_to_neighbours_A": {"Ru": [2.22, 2.23, 2.23]}, "largest_move_of_the_host_A": 0.07, "guest_Bader_charge_e": 1.36, "change_in_work_function_eV": -0.32, "segregation_energy_eV": 0.26}, "change_in_work_of_separation_eV_per_guest": {"r²SCAN": 0.54, "PBEsol": 0.61, "RPBE": 0.53}, "at_this_coverage": {"r²SCAN": {"J_m2": 0.12, "percent_of_the_clean_work": 3.7}}, "agreement": "The methods agree on the sign. In r²SCAN, PBEsol and RPBE it raises the work of this parting, which isn't the easiest. They span 0.08 eV, or 13% of the largest."}, "notes_on_the_results": {"doubts": ["The clean Cu parts more easily within itself, so this isn't where the joint would break, and its own atoms may also gain by staying on the other face."]}}, "structure": {"about": "The lowest form at the interface, relaxed in r²SCAN, in Å, from the guest outwards. The interface is normal to z.", "cell": [[8.849, 2.189, 0.0], [-6.32, 6.568, 0.0], [0.0, 0.0, 23.36]], "atoms": "Be 0.00 0.00 0.00; Cu -1.27 -1.96 -0.08; Cu 1.11 2.06 -0.12; Ru -0.31 1.19 2.09; Cu 1.26 -2.12 -0.10; Cu -0.02 -1.36 -2.14; Ru 0.30 -1.36 2.13; Cu 2.57 -0.04 -0.23; Cu -1.27 0.81 -2.12; Cu -1.32 2.26 -0.07; Cu 1.22 0.78 -2.19; Cu -2.65 0.21 -0.13; Ru 2.20 0.49 2.15; Ru -2.20 -0.69 2.16; Cu -2.55 -1.33 -2.22; Cu 2.50 -1.43 -2.23; Cu -0.07 3.02 -2.16; Ru -2.81 1.89 2.14; Ru 1.61 3.03 2.14; Ru 2.82 -2.10 2.15; Ru -1.57 -3.23 2.15; Ru 0.74 0.08 4.25; Cu -1.33 -3.52 -2.18; Cu 1.18 -3.58 -2.18; Ru -0.96 3.72 2.13; Cu 3.88 -2.11 -0.13; Cu 3.74 0.81 -2.27; Cu 2.41 3.01 -2.22; Cu 1.21 -0.65 -4.26; Cu -1.30 -0.63 -4.25; Cu -2.58 2.97 -2.17; Cu -0.06 1.55 -4.24; Cu -3.87 0.82 -2.21; Cu -3.93 2.30 -0.11; Ru -1.78 0.81 4.26; Ru -1.14 -1.75 4.29; Ru 0.12 2.64 4.26; Cu 5.08 0.21 -0.22; Cu -0.06 -2.83 -4.24; Ru 1.37 -2.47 4.28; Ru -4.69 0.08 2.16; Cu 2.46 1.55 -4.28; Cu -2.58 1.53 -4.24; Ru 4.72 -0.33 2.16; Cu -5.26 0.07 -0.23; Ru 2.64 1.92 4.24; Ru 3.26 -0.65 4.24; Cu 5.02 -1.36 -2.21; Cu 2.47 -2.86 -4.26; Ru -3.67 -1.02 4.25; Cu 3.73 -0.65 -4.29; Cu -2.59 -2.82 -4.27; Cu -3.85 -0.64 -4.29; Cu 1.18 3.75 -4.26; Cu -1.34 3.73 -4.25; Ru -2.42 3.36 4.26; Ru -4.31 1.55 4.26; Cu -0.06 0.10 -6.32; Ru -5.33 2.65 2.15; Ru -0.30 1.18 6.42; Ru 0.33 -1.37 6.44; Cu 6.32 -2.06 -0.11; Cu 1.19 -2.11 -6.31; Cu -1.33 -2.10 -6.31; Ru 2.23 0.45 6.40; Cu 2.45 0.09 -6.34; Ru -2.21 -0.64 6.42; Cu 1.19 2.29 -6.33; Cu -2.59 0.08 -6.33; Cu -6.46 2.25 -0.10; Cu -5.13 1.54 -4.26; Cu -1.33 2.27 -6.32; Ru 1.59 3.00 6.42; Ru -2.84 1.90 6.42; Ru 5.80 -1.38 4.26; Ru 2.85 -2.11 6.42; Ru -1.58 -3.19 6.44; Ru -0.94 3.74 6.42; Cu 3.71 -2.11 -6.33; Cu -3.86 2.26 -6.32; Ru -4.74 0.08 6.40; Ru 4.74 -0.28 6.40; Cu 4.98 0.08 -6.34; Cu -5.13 0.08 -6.34; Ru -6.84 2.28 4.28; Cu -0.08 -1.36 -8.37; Cu 1.19 0.84 -8.40; Cu -1.33 0.82 -8.40; Ru 0.78 0.08 8.54; Ru -1.13 -1.70 8.53; Ru -1.76 0.83 8.55; Ru -5.37 2.63 6.44; Cu 2.44 -1.37 -8.39; Cu -2.61 -1.38 -8.39; Cu -0.09 3.01 -8.40; Ru 0.09 2.65 8.55; Ru 1.40 -2.51 8.53; Ru 2.61 1.90 8.53; Cu 6.24 -2.10 -6.32; Ru 3.30 -0.66 8.53; Cu 1.19 -3.57 -8.37; Cu -1.35 -3.57 -8.37; Cu 3.71 0.82 -8.41; Cu 2.45 3.01 -8.39; Cu -6.39 2.28 -6.31; Cu -3.85 0.80 -8.40; Cu -2.61 2.99 -8.40; Ru -3.68 -0.98 8.53; Ru -2.42 3.34 8.55; Ru -4.34 1.52 8.54; Cu 4.95 -1.38 -8.40; Ru 5.79 -1.34 8.54; Cu 1.16 -0.59 -10.44; Cu -1.37 -0.66 -10.45; Cu -0.09 1.57 -10.49; Cu -0.09 -2.83 -10.39; Cu -0.24 0.08 10.83; Cu 2.46 1.57 -10.48; Cu -2.60 1.53 -10.49; Cu 2.37 0.14 10.78; Cu -1.36 2.28 10.77; Cu 2.43 -2.81 -10.45; Cu 1.23 2.26 10.80; Cu 3.67 -0.63 -10.48; Cu -2.67 0.04 10.80; Cu -2.65 -2.87 -10.44; Cu 1.08 -1.99 10.92; Cu 1.19 3.73 -10.45; Cu -3.88 -0.67 -10.48; Ru -6.89 2.28 8.53; Cu -1.42 -2.23 10.92; Cu 3.67 -2.04 10.80; Cu -5.10 1.54 -10.44; Cu -3.83 2.40 10.83; Cu 4.94 0.01 10.78; Cu -5.08 0.11 10.78; Cu 4.94 -2.84 -10.49; Cu 6.29 -2.22 10.83; Cu -6.28 2.29 10.92"}, "run_times": ["relaxations with the learned potential PET-MAD, which propose the guest's sites, 4 runs (108 to 139 atoms): 102 to 340 s each on 16 vCPUs (AMD EPYC).", "r²SCAN relaxation, 16 runs (108 to 140 atoms): 95 to 774 s each on 8 vCPUs (AMD EPYC, Intel Xeon).", "r²SCAN single point, with a search for lower electronic states, in the DFT code, 3 runs (108 to 139 atoms): 354 to 923 s each on 16 vCPUs (AMD EPYC, Intel Xeon).", "PBEsol stresses of the perfect crystal, for its lattice, in the DFT code (1 atoms): 4 s on 16 vCPUs (AMD EPYC).", "PBEsol single point, with a search for lower electronic states, in the DFT code, 2 runs (108 atoms): 319 to 367 s each on 8 vCPUs (AMD EPYC).", "RPBE stresses of the perfect crystal, for its lattice, in the DFT code (1 atoms): 5 s on 16 vCPUs (AMD EPYC).", "RPBE single point, with a search for lower electronic states, in the DFT code, 2 runs (108 atoms): 466 to 1,166 s each on 8 vCPUs (AMD EPYC, Intel Xeon).", "r²SCAN single point, with a search for lower electronic states, in the DFT code, 10 runs (139 to 140 atoms): 56 to 85 s each on one H100.", "PBEsol single point, with a search for lower electronic states, in the DFT code, 5 runs (139 to 140 atoms): 26 to 37 s each on one H100.", "RPBE single point, with a search for lower electronic states, in the DFT code, 4 runs (139 to 140 atoms): 30 to 81 s each on one H100.", "RPBE single point, with a search for lower electronic states, in the DFT code, 2 runs (139 atoms): 28 to 43 s each on one H200.", "r²SCAN relaxation, 5 runs (139 to 140 atoms): 14 to 29 s each on one H100.", "PBEsol single point, with a search for lower electronic states, in the DFT code (139 atoms): 40 s on one H200."]}